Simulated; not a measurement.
{"material": "amorphous SiO₂/largely crystalline HfO₂ with an oxide layer of 75% Sn and 25% W", "family": "dipole layers between amorphous silica and largely crystalline hafnia", "design": {"dopant": "Sn", "codopant": "W", "share": 25}, "added_cations_1e14_per_cm2": {"Sn": 5.44, "W": 1.81}, "method": "Learned potentials made this structure. NEP89 quenched the two films, and PET-MAD relaxed them, and then, with every mass set to 25 u, melted the middle of the stack at 5000 K, held it at 3200 K for 4.5 ps, cooled it to 1400 K in 9 ps and then to 100 K, and relaxed it. r²SCAN at 500 eV (PAW, Γ point, dipole correction) then relaxed it for up to 12 steps, towards 0.12 eV/Å. Atoms tagged 0 stayed where the potentials put them, and those tagged 2 moved as one body. The undoped stacks' and crystalline oxides' values were calculated beforehand in the DFT code, with the same PAW files. A threshold shift is the vacuum step of a blank, which is the same stack with a layer of HfO₂, less this stack's.", "check_against_measurements": "This method missed its check: for six elements, differences between mean shifts were 0.32 V off, where 0.25 was allowed and predicting no change gives 0.44. That supports a large change's direction, and not its size. The other quantities are unchecked. No measured shift was compared for Sn. No measured shift was compared for W.", "limits": "There is no silicon channel, gate metal or fixed charge, and the layer was put at the interface by hand. The potentials have no explicit long-range electrostatics. PET-MAD's energies favour large dipoles more than r²SCAN's do, so it probably exaggerates differences between layers. The slab's free faces can set its gap. The melt's height is fixed by an assumed volume for each oxide, which the added thickness mostly repeats.", "note": "This is one small glass. Its step scatters from glass to glass by 0.6 to 1.2 V, depending on the layer, so only the mean of many is a prediction. A state's shares are as the DFT code divides it among the atoms, and another division would give other shares.", "zero_of_the_shifts": "The blank only adds HfO₂ to HfO₂, which should shift nothing, yet its vacuum step lies 0.26 ± 0.05 V from that of the stack with no layer, for an unknown cause. So the zero of these shifts is unsure by about that much, and those from the blank were mostly more negative than the measured ones. This layer's mean shift is negative from the blank and positive from the stack with no layer, so the calculation doesn't show which way it moves a threshold.", "threshold_shift_of_all_cells_V": {"mean": -0.111, "standard_error": 0.076, "cells": 116, "mean_from_the_stack_with_no_layer": 0.153}, "r2SCAN": {"vacuum_step_hafnia_less_silica_eV": -1.481, "slab_gap_eV": 2.746, "highest_filled_state_shares": {"Si": 0.0, "O": 0.96, "Hf": 0.04, "Sn": 0.0, "W": 0.0}, "lowest_empty_state_shares": {"Si": 0.02, "O": 0.56, "Hf": 0.04, "Sn": 0.36, "W": 0.03}, "threshold_shift_V": -0.12, "largest_force_left_eV_per_angstrom": 1.13, "dopants": {"Sn": {"effective_coordination_number": 4.25, "oxygen_bond_angstrom": 1.988, "share_of_its_oxygens_on_Si": 0.48, "share_of_its_oxygens_on_Hf": 0.33}, "W": {"effective_coordination_number": 4.48, "oxygen_bond_angstrom": 1.826, "share_of_its_oxygens_on_Si": 0.33, "share_of_its_oxygens_on_Hf": 0.44}}, "Si_O_Si_bridges": 38, "oxygens_on_one_Si": 20, "O_O_bonds": 0}, "structure_from_the_learned_potentials": {"cell_angstrom": [10.5, 10.5, 30.0], "elements": "Si Si Si Si O Si O O O O O O O O Si O Si O O O O Si Si O Si O Si Si O Si O Si O O Si O O Si Si O Si O O O Si O Si O O O O O O O O Si O O O Si O O O O O O Si O O O Si O O O O Hf Hf Hf O O Hf O Hf O Hf O O Hf O O Hf Hf O O Hf Hf O O Hf Hf O O O O Hf O O Hf O Hf O O Hf O O O O O O O Hf O O O O Hf Hf O O O O O Hf Hf O O O O O O O O Hf Hf Sn W O O O O O O O Sn O O O Sn O Sn O O Sn Sn W O O O O O", "tags": "10110101010010101001100110010000001010010001110011011111001011010101111012222222211112211112212111111122111221212121221211121121221112221212222211111111111111111111111111", "positions_angstrom": [[6.03, 2.049, 11.799], [0.029, 0.477, 6.397], [8.047, 3.631, 16.263], [1.332, 0.952, 9.998], [0.359, 4.674, 5.758], [9.986, 3.298, 10.773], [9.82, 3.483, 7.78], [4.205, 1.462, 16.94], [0.684, 6.24, 7.967], [7.038, 0.813, 11.553], [0.181, 1.954, 5.745], [3.672, 9.9, 8.049], [10.445, 6.917, 10.601], [10.15, 7.222, 5.769], [4.749, 3.846, 9.712], [7.643, 7.976, 5.847], [10.39, 5.868, 9.363], [6.54, 6.491, 7.645], [8.519, 3.264, 5.477], [6.087, 10.26, 9.28], [6.924, 5.914, 12.455], [5.299, 6.483, 8.657], [2.772, 0.63, 7.448], [9.256, 3.986, 19.713], [7.122, 10.066, 10.551], [7.267, 3.893, 7.699], [9.726, 9.904, 8.918], [7.697, 3.895, 20.229], [4.418, 3.445, 8.148], [9.18, 8.419, 6.273], [9.658, 9.838, 5.598], [4.358, 3.107, 6.578], [4.987, 6.878, 5.566], [2.139, 1.494, 8.676], [5.936, 9.057, 15.523], [1.559, 10.446, 6.605], [4.653, 1.37, 12.388], [0.732, 6.16, 6.337], [6.57, 6.749, 6.056], [5.013, 7.914, 9.316], [3.713, 6.039, 6.229], [9.44, 8.628, 7.892], [3.912, 6.239, 7.833], [6.675, 3.123, 12.785], [4.659, 9.483, 9.306], [1.591, 5.728, 12.317], [8.556, 4.02, 8.654], [9.779, 0.637, 7.842], [5.673, 2.684, 10.332], [7.228, 9.775, 16.213], [2.232, 6.563, 5.836], [0.119, 1.881, 10.45], [5.536, 5.289, 9.703], [0.959, 8.316, 12.497], [8.498, 3.247, 10.051], [0.418, 6.797, 12.184], [7.074, 5.351, 5.406], [8.817, 5.601, 8.977], [9.696, 3.617, 12.309], [9.993, 3.36, 6.168], [0.382, 4.45, 10.03], [2.285, 1.015, 11.28], [3.708, 4.437, 5.881], [0.695, 9.979, 9.642], [3.584, 1.677, 6.489], [8.412, 2.022, 16.236], [7.146, 3.866, 6.074], [3.524, 4.092, 10.759], [4.05, 9.762, 10.787], [8.623, 10.058, 10.013], [3.542, 0.28, 11.954], [5.812, 2.971, 5.844], [8.69, 9.342, 18.477], [0.7, 6.633, 24.541], [7.703, 6.633, 24.534], [4.203, 0.014, 23.063], [5.952, 2.678, 24.164], [7.702, 0.016, 23.065], [5.952, 4.149, 22.771], [9.454, 6.678, 22.578], [9.451, 2.678, 24.17], [7.871, 2.502, 20.972], [5.822, 6.28, 20.378], [6.444, 1.336, 18.576], [10.317, 5.537, 18.749], [5.954, 6.677, 22.578], [9.453, 4.149, 22.78], [4.35, 7.593, 17.57], [4.471, 7.961, 20.534], [3.787, 2.688, 19.625], [7.945, 0.598, 17.636], [7.703, 5.264, 23.061], [7.698, 3.826, 24.591], [1.19, 5.589, 20.437], [0.703, 5.266, 23.066], [9.082, 8.572, 20.314], [1.182, 4.061, 18.152], [8.444, 4.447, 14.907], [2.666, 4.37, 19.448], [5.27, 2.924, 18.047], [2.067, 0.887, 18.367], [4.068, 5.321, 20.937], [2.449, 1.429, 22.581], [2.451, 9.402, 22.78], [2.469, 1.247, 20.386], [0.613, 8.192, 20.365], [3.716, 4.207, 17.465], [0.7, 0.016, 23.067], [5.954, 1.426, 22.581], [7.55, 7.766, 17.595], [2.448, 6.68, 22.583], [4.151, 0.117, 20.916], [4.202, 5.265, 23.062], [6.902, 8.642, 11.238], [4.204, 6.631, 24.537], [1.004, 4.796, 15.186], [9.451, 9.4, 22.775], [4.203, 3.824, 24.589], [6.314, 4.079, 19.402], [5.953, 9.398, 22.774], [5.882, 9.569, 20.306], [7.561, 5.313, 21.036], [0.64, 0.397, 20.948], [0.702, 1.384, 24.542], [0.074, 0.113, 13.687], [9.833, 2.039, 20.515], [2.452, 2.678, 24.167], [3.04, 6.432, 18.817], [7.701, 9.075, 24.591], [0.699, 9.076, 24.592], [4.466, 9.505, 16.109], [5.959, 6.542, 18.415], [2.4, 7.335, 20.504], [2.451, 7.928, 24.168], [4.203, 9.073, 24.591], [0.702, 3.826, 24.594], [9.59, 1.46, 18.609], [7.702, 1.383, 24.54], [8.814, 6.887, 19.055], [4.201, 1.382, 24.536], [2.452, 4.151, 22.778], [9.452, 1.429, 22.584], [5.953, 7.927, 24.164], [9.451, 7.927, 24.164], [8.1, 4.51, 13.009], [3.075, 0.066, 17.062], [9.238, 4.249, 17.213], [9.757, 6.365, 13.283], [3.097, 9.102, 18.199], [0.668, 8.166, 15.048], [5.993, 9.043, 13.92], [1.26, 2.882, 20.47], [6.504, 3.719, 16.675], [2.853, 5.002, 15.837], [0.483, 6.538, 17.262], [8.546, 7.083, 16.074], [4.22, 6.966, 12.31], [3.434, 5.177, 12.416], [7.827, 10.236, 20.912], [6.022, 7.603, 12.605], [7.108, 7.918, 20.611], [2.983, 9.97, 13.245], [10.221, 6.336, 15.42], [0.222, 2.585, 16.977], [1.276, 9.45, 13.96], [3.376, 6.848, 16.034], [5.916, 9.095, 18.422], [5.975, 7.563, 16.164], [1.943, 10.442, 15.68], [3.745, 4.37, 14.163]]}, "structure_after_r2SCAN": {"cell_angstrom": [10.5, 10.5, 30.0], "elements": "Si Si Si Si O Si O O O O O O O O Si O Si O O O O Si Si O Si O Si Si O Si O Si O O Si O O Si Si O Si O O O Si O Si O O O O O O O O Si O O O Si O O O O O O Si O O O Si O O O O Hf Hf Hf O O Hf O Hf O Hf O O Hf O O Hf Hf O O Hf Hf O O Hf Hf O O O O Hf O O Hf O Hf O O Hf O O O O O O O Hf O O O O Hf Hf O O O O O Hf Hf O O O O O O O O Hf Hf Sn W O O O O O O O Sn O O O Sn O Sn O O Sn Sn W O O O O O", "tags": "10110101010010101001100110010000001010010001110011011111001011010101111012222222211112211112212111111122111221212121221211121121221112221212222211111111111111111111111111", "positions_angstrom": [[5.98, 2.015, 11.768], [0.029, 0.477, 6.397], [7.946, 3.725, 15.886], [1.329, 0.933, 9.979], [0.359, 4.674, 5.758], [10.028, 3.3, 10.745], [9.82, 3.483, 7.78], [4.376, 1.29, 16.818], [0.684, 6.24, 7.967], [6.961, 0.76, 11.552], [0.181, 1.954, 5.745], [3.672, 9.9, 8.049], [10.469, 6.952, 10.538], [10.15, 7.222, 5.769], [4.729, 3.843, 9.703], [7.643, 7.976, 5.847], [10.39, 5.873, 9.336], [6.54, 6.491, 7.645], [8.519, 3.264, 5.477], [6.079, 10.262, 9.228], [6.993, 5.941, 12.11], [5.299, 6.483, 8.657], [2.772, 0.63, 7.448], [9.674, 4.134, 19.317], [7.117, 10.068, 10.489], [7.267, 3.893, 7.699], [9.726, 9.904, 8.918], [8.079, 3.962, 19.769], [4.418, 3.445, 8.148], [9.18, 8.419, 6.273], [9.658, 9.838, 5.598], [4.358, 3.107, 6.578], [4.987, 6.878, 5.566], [2.139, 1.494, 8.676], [5.936, 9.085, 15.257], [1.559, 10.446, 6.605], [4.604, 1.393, 12.392], [0.732, 6.16, 6.337], [6.57, 6.749, 6.056], [4.996, 7.901, 9.344], [3.713, 6.039, 6.229], [9.44, 8.628, 7.892], [3.912, 6.239, 7.833], [6.633, 3.095, 12.763], [4.658, 9.476, 9.292], [1.571, 5.754, 12.335], [8.556, 4.02, 8.654], [9.779, 0.637, 7.842], [5.662, 2.674, 10.314], [7.159, 9.987, 15.862], [2.232, 6.563, 5.836], [0.129, 1.88, 10.424], [5.516, 5.282, 9.703], [1.001, 8.391, 12.351], [8.507, 3.278, 10.078], [0.462, 6.87, 12.092], [7.074, 5.351, 5.406], [8.817, 5.601, 8.977], [9.737, 3.609, 12.294], [9.993, 3.36, 6.168], [0.399, 4.468, 10.021], [2.27, 0.979, 11.268], [3.708, 4.437, 5.881], [0.695, 9.963, 9.638], [3.584, 1.677, 6.489], [8.824, 2.265, 15.942], [7.146, 3.866, 6.074], [3.507, 4.051, 10.769], [4.098, 9.761, 10.8], [8.625, 10.166, 9.994], [3.535, 0.27, 11.945], [5.812, 2.971, 5.844], [8.831, 9.436, 18.156], [0.984, 6.567, 24.242], [7.987, 6.567, 24.234], [4.487, -0.052, 22.764], [6.236, 2.612, 23.864], [7.986, -0.05, 22.766], [6.236, 4.083, 22.472], [9.739, 6.612, 22.279], [9.736, 2.612, 23.871], [8.242, 2.553, 20.501], [6.089, 6.221, 20.1], [6.808, 1.313, 18.22], [10.752, 5.983, 18.749], [6.238, 6.611, 22.279], [9.737, 4.083, 22.48], [4.414, 7.521, 17.264], [4.721, 7.891, 20.268], [4.07, 2.591, 19.482], [8.202, 0.601, 17.177], [7.987, 5.198, 22.761], [7.982, 3.76, 24.292], [1.51, 5.493, 20.417], [0.987, 5.2, 22.767], [9.286, 8.64, 20.017], [1.367, 4.184, 17.951], [8.343, 4.622, 14.607], [2.899, 4.258, 19.354], [5.445, 2.809, 17.827], [2.203, 0.865, 18.199], [4.336, 5.269, 20.605], [2.733, 1.363, 22.282], [2.735, 9.336, 22.48], [2.753, 1.162, 20.148], [0.764, 7.87, 19.855], [3.853, 4.074, 17.38], [0.984, -0.05, 22.767], [6.238, 1.36, 22.281], [7.601, 7.778, 17.434], [2.733, 6.614, 22.283], [4.387, 0.022, 20.611], [4.486, 5.199, 22.763], [6.983, 8.592, 11.085], [4.488, 6.565, 24.237], [0.716, 4.209, 15.348], [9.736, 9.334, 22.475], [4.487, 3.758, 24.29], [6.674, 4.062, 18.952], [6.237, 9.332, 22.475], [6.112, 9.555, 20.024], [7.85, 5.282, 20.7], [0.859, 0.278, 20.61], [0.986, 1.318, 24.242], [-0.044, 0.028, 13.725], [10.142, 1.998, 20.247], [2.736, 2.612, 23.867], [3.048, 6.354, 18.585], [7.985, 9.009, 24.292], [0.983, 9.01, 24.293], [4.415, 9.349, 15.864], [6.031, 6.513, 18.138], [2.73, 7.295, 20.294], [2.735, 7.862, 23.868], [4.487, 9.007, 24.291], [0.987, 3.76, 24.294], [9.941, 1.601, 18.185], [7.987, 1.317, 24.241], [9.025, 6.947, 18.748], [4.486, 1.316, 24.236], [2.736, 4.085, 22.478], [9.736, 1.363, 22.285], [6.237, 7.861, 23.864], [9.735, 7.861, 23.865], [8.046, 4.487, 12.698], [3.14, -0.018, 16.909], [8.846, 4.541, 16.995], [9.772, 6.441, 13.166], [3.177, 9.004, 18.04], [0.785, 8.047, 14.89], [5.963, 9.032, 13.665], [1.512, 2.819, 20.216], [6.421, 3.435, 16.167], [2.616, 4.833, 15.923], [0.659, 6.376, 16.87], [8.614, 7.306, 15.874], [4.206, 6.852, 12.346], [3.375, 5.087, 12.446], [8.091, 10.235, 20.619], [5.997, 7.569, 12.368], [7.356, 7.911, 20.204], [2.984, 9.968, 13.237], [10.094, 6.322, 15.177], [-0.105, 3.269, 17.021], [1.256, 9.444, 13.88], [3.43, 6.6, 15.856], [6.02, 9.104, 18.15], [6.09, 7.604, 15.925], [1.918, 10.44, 15.6], [3.404, 4.201, 14.183]]}, "run_times": ["melt and quench of 2 cells with the learned potential PET-MAD, 64 runs (170 atoms): 2,104 to 5,144 s each on 4 vCPUs (AMD EPYC, Intel Xeon).", "r²SCAN relaxation, 128 runs (170 atoms): 124 to 938 s each on 16 vCPUs (AMD EPYC, Intel Xeon).", "HSE06 single point, 3 runs (170 atoms): 432 to 1,078 s each on 16 vCPUs (AMD EPYC, Intel Xeon)."]}